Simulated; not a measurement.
{"formula": "CrTi3(PO4)6", "space_group": "R3", "property": "elastic stiffness", "method": {"name": "r²SCAN, from the stresses under strains of about 1% with the atoms relaxed, at 0 K", "program": "dft", "known_error": "In our tests of r²SCAN on semiconductors and insulators without moments, the bulk modulus was typically 6% from the measured one (167 crystals), and the shear modulus 4%, mostly too high (57)."}, "notes": ["The constants are the independent ones, in Voigt's notation, with x along a and y in the plane of a and b.", "The first three moduli are a polycrystal's, as Hill's means of Reuss's and Voigt's bounds, and they give the sound speeds and the Debye temperature. The hydrostatic bulk modulus is a single crystal's, in the limit of zero pressure. The minimum conductivity is Cahill's estimate of what vibrations alone would carry in the same solid fully disordered, at high temperature, and isn't the crystal's.", "An elastically stable crystal can still have unstable vibrations."], "structure": {"cell": {"a": 8.424, "c": 21.618}, "sites": [["Cr", "3a", 0, 0, -0.0013], ["Ti", "3a", 0, 0, 0.2172], ["Ti", "3a", 0, 0, 0.4985], ["Ti", "3a", 0, 0, 0.7212], ["P", "9b", 0.0016, 0.2806, 0.1087], ["P", "9b", 0.0096, 0.7247, 0.6086], ["O", "9b", 0.0458, 0.8344, 0.2654], ["O", "9b", 0.0094, 0.183, 0.0486], ["O", "9b", -0.0039, 0.1869, 0.7684], ["O", "9b", 0.0659, 0.8527, 0.5533], ["O", "9b", 0.1465, 0.6664, 0.3346], ["O", "9b", 0.1816, 0.463, 0.8301], ["O", "9b", 0.1905, 0.4507, 0.1168], ["O", "9b", 0.1651, 0.6752, 0.6178]], "relaxed_in": "r²SCAN", "starting_structure": "a calculated one from the Materials Project"}, "values": {"bulk_modulus_GPa": 55.2, "shear_modulus_GPa": 40.3, "young_modulus_GPa": 97.3, "poisson_ratio": 0.21, "elastically_stable": true, "elastic_constants_GPa": {"C11": 130, "C12": 7.7, "C13": 40.1, "C33": 69.0, "C44": 40.5, "C14": -7.2, "C15": -0.3}, "density_g_per_cm3": 2.87, "hydrostatic_bulk_modulus_GPa": 54.5, "bulk_modulus_bounds_GPa": [54.5, 56.0], "shear_modulus_bounds_GPa": [36.3, 44.4], "universal_anisotropy_index": 1.1, "bulk_over_shear_modulus": 1.37, "young_moduli_along_x_y_z_GPa": [103, 103, 45.6], "linear_compressibilities_along_x_y_z_per_TPa": [4.62, 4.62, 9.12], "longitudinal_sound_speed_km_per_s": 6.16, "transverse_sound_speed_km_per_s": 3.75, "mean_sound_speed_km_per_s": 4.14, "debye_temperature_K": 524, "minimum_lattice_thermal_conductivity_W_per_m_K": 1.4}, "ground_state": {"method": "r²SCAN", "program": "dft", "energy_above_hull_meV_per_atom": 63, "magnetic_order": "none"}, "notes_on_the_results": {"notes": ["The remaining notes are on the crystal's structure and ground state.", "At its size, the gap in r²SCAN is typically 20 to 40% too narrow, by our tests, and can be under half the real one."]}, "run_times": {"this_property": ["r²SCAN relaxation in a fixed cell for the elastic constants, 5 runs (34 atoms, 5×5×5 k-mesh): from 37 s (4 steps) to 3.2 min (7 steps) on 16 vCPUs (AMD EPYC), summing to 12 min.", "r²SCAN single point for the elastic constants (34 atoms, 5×5×5 k-mesh): 16 s on 16 vCPUs (AMD EPYC).", "Together these used 3.3 vCPU-hours."]}}